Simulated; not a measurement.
{"formula": "Fe", "space_group": "Im-3m", "property": "relaxed structure and ground state", "method": {"name": "PBE", "program": "dft", "in_general": "The crystal is relaxed with density functional theory in a plane-wave PAW code, using PBE, a GGA functional, with spin. DFT starts from a learned potential's guess (PET-MAD or PET-OMat) where that lies near the starting structure, and from the starting structure too where the guess goes far. A few collinear magnetic orders are tried wherever a moment survives, and the relaxation keeps the starting symmetry unless such an order lowers it. All this is at 0 K, for perfectly ordered crystals, without zero-point energy, spin–orbit coupling, a Hubbard U or long-range dispersion forces."}, "structure": {"cell": {"a": 2.832}, "sites": [["Fe", "2a", 0, 0, 0]], "relaxed_in": "PBE", "starting_structure": "a measured one from the Crystallography Open Database", "before_relaxation": {"space_group": "Im-3m", "cell": {"a": 2.865}, "sites": [["Fe", "2a", 0, 0, 0]]}}, "values": {"volume_Å3_per_atom": 11.35, "density_g_per_cm3": 8.17, "formation_energy_eV_per_atom": 0.0, "band_gap_eV": 0.0, "magnetic_order": "ferromagnetic", "net_spin_moment_μB_per_formula_unit": 2.17, "largest_atomic_spin_moment_μB": 2.22}, "measured": ["Measured at 298 K: a = 2.865 Å (Zhang and Guyot, Physics and Chemistry of Minerals, 1999; COD 9006587). The relaxed volume is 3.4% smaller."], "notes_on_the_results": {"notes": ["Relaxed Fe: space group Im-3m, 1 atom in the primitive cell, 11.35 Å³ per atom, 8.17 g/cm³", "Neighbours: Fe has 14 Fe (8 at 2.45 and 6 at 2.83 Å).", "Formation energy: 0.000 eV per atom, from ferromagnetic bcc Fe (space group Im-3m).", "Magnetism: ferromagnetic, with a net moment of 2.17 μB per formula unit (μ₀M = 2.230 T). The moments within atomic spheres, whose radii are about 0.4 of each atom's shortest bond and so grow with it, are Fe 2.22 μB.", "This is the lowest state found from nine collinear starts. On the structure relaxed from parallel spins, rougher runs with fewer k-points give the states these energies in meV per Fe, by the share of Fe–Fe pairs that are opposed: parallel, 0; 1/4 at 2.45 Å and 1/3 at 2.83 Å, +83; half at 2.45 Å and all at 2.83 Å, +178; half at 2.45 Å and 1/3 at 2.83 Å, +178; all at 2.45 Å and none at 2.83 Å (1.4 μB on Fe), +451. With each relaxed and with the full k-points, the best other state lies 65 meV per Fe higher. The best other state turns over less often than the simplest orders do, as with two layers up and two down, or unevenly, as with one spin in four. The lowest of those simplest orders lies at +213 meV per Fe in the rougher runs. The list leaves out further states, from +213 up.", "Band gap (PBE): none, so it is a metal. The density of states at the Fermi level, averaged over about 0.1 eV, is 0.98 per eV per atom. Its spin polarisation is 50%, in favour of the majority spin."]}, "run_times": {"this_calculation": ["PBE single point, 13 runs: from 1 s (1 atom, 10×10×10 k-mesh, spin-polarised) to 5 s (4 atoms, 2,000 k-points, spin-polarised, light settings) on 4 vCPUs (AMD EPYC), summing to 25 s.", "PBE relaxation, 6 runs (spin-polarised): from 5 s (1 atom, 20×20×20 k-mesh, 5 steps) to 56 s (2 atoms, 4,000 k-points, 14 steps) on 4 vCPUs (AMD EPYC), summing to 2.4 min.", "PBE relaxation, 2 runs (spin-polarised): 16 s (2 atoms, 9,408 k-points, 4 steps) and 48 s (4 atoms, 4,840 k-points, 7 steps) on 16 vCPUs (AMD EPYC).", "PBE single point with band energies (1 atom, 27×27×27 k-mesh, bands at 572 k-points, spin-polarised): 4 s on 4 vCPUs (AMD EPYC).", "Together these used 28 vCPU-minutes."]}}